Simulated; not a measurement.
{"formula": "C32H20N4", "space_group": "P-1", "property": "relaxed structure and formation energy", "method": {"name": "r²SCAN+rVV10", "program": "dft", "known_error": "On molecular and organic crystals with hydrogen in our tests, none with a Hubbard U, it put 14 formation energies 0.1 eV per atom below their measured enthalpies, and made volumes 5% too small, on average. Its competing phases and elements may have used any of our builds. Put on one zero, their energies agreed within 0.13 meV per atom in nine of ten, but about one magnetic run in fifty ended in another state."}, "notes": ["The hull is built from a list of measured and predicted phases of these elements, in the same method. Most of those were relaxed by a learned potential and then loosely by DFT, which in a few left the potential's cell as it was.", "The formation energy leaves out zero-point energy, which matters with so much hydrogen.", "The cohesive energy is relative to free atoms, and not to free molecules.", "An organic compound can lie far above the hull and still keep, since its bonds change only over high barriers.", "The groups are judged by their atoms' distances, and leave out bonds to metals.", "A label such as C1 counts that element's sites, in the structure's order.", "The formation energy is relative to graphite, H₂ molecules and N₂ molecules.", "Our list of phases has no other structure of this formula, so none was compared."], "caution": "Some of these results are doubtful; see the notes after them.", "values": {"formation_energy_eV_per_atom": 0.084, "energy_above_hull_meV_per_atom": 234, "cohesive_energy_eV_per_atom": 5.5, "band_gap_eV": 1.98, "gap_is_direct": false, "least_direct_gap_eV": 2.09, "density_g_per_cm3": 1.39, "volume_Å3_per_atom": 9.85, "magnetic_order": "none", "covalent_groups_of_non_metals_per_formula_unit": {"C32H20N4": 1}, "dimensions_of_bonding": 0, "is_polar": false, "nearest_neighbours_Å": {"C–H": 1.08, "C–N": 1.16, "C–C": 1.38}, "neighbours": {"C1, C2, C3, C4, C6, C8, C10, C12, C13 and C16": "1 H at 1.08 to 1.09 Å and 2 C at 1.38 to 1.41 Å (C–C–C 106 to 121°)", "C5": "1 N at 1.16 Å and 1 C at 1.42 Å (N–C–C 178°)", "C7 and C9": "3 C at 1.40 to 1.46 Å", "C11, C14 and C15": "2 C at 1.39 to 1.46 Å and 1 N at 1.39 to 1.41 Å", "H1, H2, H3, H4, H5, H6, H7, H8, H9 and H10": "1 C at 1.08 to 1.09 Å", "N1": "1 C at 1.16 Å", "N2": "3 C (1 at 1.39, 1 at 1.40 and 1 at 1.41 Å)"}, "lowest_mixture_of_other_formulas": [{"formula": "C", "share_of_atoms": 0.536}, {"formula": "NH3", "space_group": "P2_13", "share_of_atoms": 0.286, "formation_energy_eV_per_atom": -0.365, "structure_is_from": "the Materials Project"}, {"formula": "CH4", "space_group": "I-43m", "share_of_atoms": 0.179, "formation_energy_eV_per_atom": -0.258, "structure_is_from": "the Materials Project"}], "energy_above_that_mixture_meV_per_atom": 234}, "structure": {"cell": {"a": 6.617, "b": 7.765, "c": 12.106, "alpha": 90.41, "beta": 103.18, "gamma": 113.66}, "sites": [["C", "2i", 0.0004, 0.3064, 0.1569], ["C", "2i", 0.0353, 0.254, 0.9672], ["C", "2i", 0.0958, 0.738, 0.9597], ["C", "2i", 0.1378, 0.9038, 0.5994], ["C", "2i", 0.2042, 0.2076, 0.6914], ["C", "2i", 0.2145, 0.769, 0.5782], ["C", "2i", 0.2304, 0.3431, 0.2027], ["C", "2i", 0.2638, 0.2914, 0.0115], ["C", "2i", 0.283, 0.0669, 0.6743], ["C", "2i", 0.2919, 0.5263, 0.3899], ["C", "2i", 0.3283, 0.3987, 0.3251], ["C", "2i", 0.3617, 0.336, 0.1281], ["C", "2i", 0.4188, 0.0447, 0.2926], ["C", "2i", 0.4356, 0.7925, 0.6321], ["C", "2i", 0.4378, 0.5538, 0.4996], ["C", "2i", 0.4948, 0.9091, 0.2713], ["H", "2i", 0.0362, 0.1191, 0.4403], ["H", "2i", 0.0361, 0.7765, 0.1241], ["H", "2i", 0.1015, 0.6867, 0.7861], ["H", "2i", 0.0999, 0.643, 0.5212], ["H", "2i", 0.177, 0.5911, 0.3568], ["H", "2i", 0.274, 0.7659, 0.9934], ["H", "2i", 0.2461, 0.0241, 0.2523], ["H", "2i", 0.3675, 0.2897, 0.9543], ["H", "2i", 0.3817, 0.7814, 0.2147], ["H", "2i", 0.4584, 0.6291, 0.8385], ["N", "2i", 0.1343, 0.32, 0.7021], ["N", "2i", 0.4928, 0.3465, 0.3933]], "relaxed_in": "r²SCAN+rVV10", "before_relaxation": {"source": "a measured one from the Crystallography Open Database", "space_group": "P-1", "cell": {"a": 6.651, "b": 7.914, "c": 12.302, "alpha": 90.85, "beta": 104.07, "gamma": 112.18}, "sites": [["C", "2i", 0.0047, 0.3066, 0.1565], ["C", "2i", 0.042, 0.2533, 0.9712], ["C", "2i", 0.0892, 0.7398, 0.959], ["C", "2i", 0.1375, 0.9005, 0.6016], ["C", "2i", 0.2042, 0.2026, 0.6907], ["C", "2i", 0.2127, 0.7663, 0.5811], ["C", "2i", 0.2335, 0.3469, 0.2039], ["C", "2i", 0.269, 0.2944, 0.0166], ["C", "2i", 0.2841, 0.0612, 0.6727], ["C", "2i", 0.2945, 0.5288, 0.3894], ["C", "2i", 0.3302, 0.4035, 0.3259], ["C", "2i", 0.3649, 0.3417, 0.1318], ["C", "2i", 0.4187, 0.0499, 0.2973], ["C", "2i", 0.4341, 0.7893, 0.6312], ["C", "2i", 0.4384, 0.5533, 0.4991], ["C", "2i", 0.4943, 0.9159, 0.2765], ["H", "2i", 0.0142, 0.1163, 0.4325], ["H", "2i", 0.0233, 0.7797, 0.1078], ["H", "2i", 0.0872, 0.6891, 0.7961], ["H", "2i", 0.1127, 0.6573, 0.5324], ["H", "2i", 0.1931, 0.5873, 0.3644], ["H", "2i", 0.245, 0.767, 0.9902], ["H", "2i", 0.2671, 0.0332, 0.2631], ["H", "2i", 0.3597, 0.2902, 0.9685], ["H", "2i", 0.3949, 0.8074, 0.2272], ["H", "2i", 0.4786, 0.6291, 0.8379], ["N", "2i", 0.1359, 0.3131, 0.7028], ["N", "2i", 0.4941, 0.3499, 0.394]]}}, "measured": ["Measured at 102 K: a = 6.651 Å, b = 7.914 Å, c = 12.302 Å, α = 90.85°, β = 104.07° and γ = 112.18° (Peng et al., Materials Chemistry Frontiers, 2018; COD 1554201). The relaxed volume is 4.5% smaller. In the measured cell, the relaxed fractional coordinates put every atom but H within 0.09 Å of its measured place, and every H within 0.23 Å. A measured place of H is often rough, above all where it was found with X-rays, which hardly see H and put it too near the atom that it is bonded to."], "notes_on_the_results": {"notes": ["DFT reaches this structure both by itself and after a learned potential has taken the relaxation's first steps. No distortion of lower symmetry was looked for, except any that an order of spins or orbitals brings, so the crystal may be unstable against one.", "The strongest bonds, judged by their lengths, form separate C₃₂H₂₀N₄ groups, and the shortest contact between those is H–H at 2.06 Å. Between atoms other than H it is N–N at 3.22 Å.", "No moments survive from a start with parallel spins.", "The band gap is indirect, from the zone-boundary point k = (0, 0.5, −0.5) to a point near k = (0.39, −0.27, 0.33). The least direct gap lies at a point near k = (0.37, −0.21, 0.26). Here k is in the reciprocal axes of the conventional cell.", "In our tests on crystals of molecules, so narrow a gap in r²SCAN+rVV10 was typically 25 to 40% narrower than HSE06's, which may itself be too narrow."]}, "run_times": {"relaxation_and_ground_state": ["The learned potential PET-MAD, first guess at the structure, which DFT may not use (56 atoms): 43 s on 4 vCPUs (AMD EPYC).", "r²SCAN+rVV10 single point, 2 runs (56 atoms, 18 k-points, spin-polarised): 6 to 22 s each on 16 vCPUs.", "r²SCAN+rVV10 relaxation, 4 runs (56 atoms): from 13 s (18 k-points, 12 steps) to 23 s (80 k-points, 2 steps) on 16 vCPUs, summing to 65 s.", "r²SCAN+rVV10 single point with band energies, 3 runs (56 atoms, 24 k-points): from 8 s (bands at 30 k-points) to 32 s (bands at 88 k-points) on 16 vCPUs, summing to 63 s.", "Together these used 44 vCPU-minutes."]}}